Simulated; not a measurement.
{"material": "amorphous SiO₂/largely crystalline HfO₂ with an oxide layer of 75% Gd and 25% Zr", "family": "dipole layers between amorphous silica and largely crystalline hafnia", "design": {"dopant": "Zr", "codopant": "Gd", "share": 75}, "added_cations_1e14_per_cm2": {"Gd": 5.44, "Zr": 1.81}, "method": "Learned potentials made this structure. NEP89 quenched the two films, and PET-MAD relaxed them, and then, with every mass set to 25 u, melted the middle of the stack at 5000 K, held it at 3200 K for 4.5 ps, cooled it to 1400 K in 9 ps and then to 100 K, and relaxed it. r²SCAN in VASP at 420 eV (PAW, Γ point, dipole correction) then relaxed it for up to 12 steps, towards 0.12 eV/Å. Atoms tagged 0 stayed where the potentials put them, and those tagged 2 moved as one body. A threshold shift is the vacuum step of a blank, which is the same stack with a layer of HfO₂, less this stack's. The learned potential is poor for open 4f shells, so it melted Y in place of Gd, and only the DFT relaxation tells the two apart. There Gd is trivalent, with its 4f electrons held in the core, so their levels are left out of the gap. Our DFT code has no PAW file of Eu, Gd or Yb with 4f in the core, so VASP calculated these cells. The undoped ones are our DFT code's.", "check_against_measurements": "This method missed its check: for six elements, differences between mean shifts were 0.32 V off, where 0.25 was allowed and predicting no change gives 0.44. That supports a large change's direction, and not its size. The other quantities are unchecked. Measured with Gd alone, in other stacks: about −0.35 V from a cap of unknown dose, though +0.11 V without the gate's silicon overlayer (Caraveo-Frescas et al., Applied Physics Letters, 2012). No measured shift was compared for Zr.", "limits": "There is no silicon channel, gate metal or fixed charge, and the layer was put at the interface by hand. The potentials have no explicit long-range electrostatics. PET-MAD's energies favour large dipoles more than r²SCAN's do, so it probably exaggerates differences between layers. The slab's free faces can set its gap. The melt's height is fixed by an assumed volume for each oxide, which the added thickness mostly repeats.", "note": "This is one small glass. Its step scatters from glass to glass by 0.6 to 1.2 V, depending on the layer, so only the mean of many is a prediction. A state's shares are of its weight inside VASP's PAW spheres, and another division would give other shares.", "zero_of_the_shifts": "The blank only adds HfO₂ to HfO₂, which should shift nothing, yet its vacuum step lies 0.26 ± 0.05 V from that of the stack with no layer, for an unknown cause. So the zero of these shifts is unsure by about that much, and those from the blank were mostly more negative than the measured ones. This layer's mean shift is negative from the blank and positive from the stack with no layer, so the calculation doesn't show which way it moves a threshold.", "threshold_shift_of_all_cells_V": {"mean": -0.244, "standard_error": 0.07, "cells": 128, "mean_from_the_stack_with_no_layer": 0.021}, "r2SCAN": {"vacuum_step_hafnia_less_silica_eV": -2.634, "slab_gap_eV": 3.394, "highest_filled_state_shares": {"O": 0.94, "Si": 0.01, "Hf": 0.0, "Gd": 0.05, "Zr": 0.0}, "lowest_empty_state_shares": {"O": 0.15, "Si": 0.0, "Hf": 0.84, "Gd": 0.0, "Zr": 0.01}, "threshold_shift_V": 1.206, "largest_force_left_eV_per_angstrom": 0.211, "dopants": {"Gd": {"effective_coordination_number": 4.7, "oxygen_bond_angstrom": 2.242, "share_of_its_oxygens_on_Si": 0.6, "share_of_its_oxygens_on_Hf": 0.4}, "Zr": {"effective_coordination_number": 5.76, "oxygen_bond_angstrom": 2.087, "share_of_its_oxygens_on_Si": 0.25, "share_of_its_oxygens_on_Hf": 0.67}}, "Si_O_Si_bridges": 40, "oxygens_on_one_Si": 16, "O_O_bonds": 0}, "structure_from_the_learned_potentials": {"cell_angstrom": [10.5, 10.5, 29.0], "elements": "O Si Si Si O O O Si O O O Si Si O Si O Si Si Si O Si O O Si O O O Si Si O O O O O Si O O Si O O Si O O O O Si O O Si O O O O Si O Si O O O Si Si O O Si O O O O O O O O O O O O O O O Hf O O O Hf O O O Hf O O Hf O Hf O O O O Hf O O O Hf O O Hf O O Hf Hf Hf O O O Hf O Hf O O O O O Hf Hf Hf Hf O O O Hf Hf O O Hf O O O Hf Hf Hf O Hf O O O Gd O O O Gd O Gd Gd Gd Zr O Gd O O O Zr O O O O O", "tags": "001111000001101110010001101001100011101001111100110101001111100011011110122121111112121212212111211222211221211221212212121221111222122211212221111111111111111111111", "positions_angstrom": [[3.377, 3.662, 5.797], [4.443, 4.417, 6.781], [7.175, 6.626, 8.96], [2.415, 0.724, 15.456], [5.281, 4.441, 15.375], [9.725, 8.494, 11.472], [4.053, 10.207, 8.246], [3.452, 9.07, 7.243], [10.32, 10.194, 5.611], [0.429, 7.787, 6.894], [9.6, 4.135, 7.108], [4.426, 8.458, 11.618], [4.525, 0.378, 9.602], [0.727, 4.237, 5.153], [1.805, 3.998, 15.124], [3.616, 1.705, 9.718], [2.399, 9.114, 13.544], [1.226, 7.245, 8.242], [0.24, 4.218, 8.227], [0.177, 3.908, 14.872], [5.361, 7.169, 6.725], [0.87, 9.965, 8.066], [9.397, 2.346, 5.12], [8.623, 9.126, 10.372], [0.2, 1.461, 10.057], [4.699, 8.564, 6.339], [8.115, 2.282, 10.43], [9.644, 3.925, 5.522], [10.428, 0.563, 8.741], [9.641, 8.126, 14.521], [9.199, 10.091, 9.213], [4.219, 6.012, 6.658], [7.773, 5.666, 7.753], [6.551, 6.678, 5.733], [9.682, 2.654, 10.604], [5.624, 3.219, 10.392], [10.08, 3.904, 9.641], [0.819, 9.331, 6.565], [6.236, 1.541, 12.335], [2.749, 7.837, 8.081], [1.814, 3.294, 6.0], [8.123, 7.798, 9.551], [1.999, 0.16, 13.984], [3.469, 7.268, 11.255], [5.514, 5.551, 12.816], [0.666, 7.724, 11.368], [6.019, 4.172, 6.388], [0.948, 5.666, 8.338], [6.567, 1.928, 10.794], [6.083, 0.788, 9.697], [9.992, 1.498, 7.487], [2.155, 8.049, 14.694], [1.41, 1.772, 5.59], [4.113, 3.263, 9.764], [2.364, 9.515, 6.115], [7.235, 5.285, 6.243], [1.518, 8.858, 12.213], [3.057, 4.056, 10.636], [0.866, 7.713, 9.766], [6.566, 6.401, 11.789], [6.173, 5.341, 14.341], [4.112, 3.984, 8.306], [5.928, 7.349, 8.253], [10.37, 1.303, 5.906], [6.612, 5.824, 10.262], [9.924, 3.091, 12.112], [1.483, 3.366, 7.598], [7.858, 9.98, 11.488], [4.263, 9.801, 10.769], [8.005, 6.272, 12.445], [0.728, 6.279, 12.132], [8.346, 4.826, 5.127], [8.686, 3.352, 16.616], [3.469, 5.306, 22.063], [10.468, 0.056, 22.06], [8.658, 1.41, 20.223], [6.968, 7.834, 21.872], [1.714, 3.881, 19.928], [1.875, 5.162, 16.275], [5.196, 5.493, 18.577], [5.198, 1.527, 20.156], [1.749, 6.607, 20.231], [5.226, 6.991, 20.147], [10.469, 3.832, 23.448], [6.991, 6.583, 18.219], [8.717, 2.539, 23.82], [8.607, 3.91, 19.69], [1.718, 1.169, 22.342], [1.648, 1.41, 20.186], [5.218, 7.791, 23.828], [3.469, 3.831, 23.445], [8.804, 6.598, 20.154], [5.22, 1.168, 22.342], [7.495, 4.312, 14.298], [0.569, 7.019, 18.012], [8.611, 9.301, 17.007], [3.467, 2.58, 21.859], [7.986, 7.987, 15.599], [6.563, 9.541, 18.803], [1.722, 4.979, 23.879], [3.468, 0.053, 22.056], [8.718, 6.424, 22.36], [1.718, 2.538, 23.813], [3.335, 1.611, 18.18], [8.601, 5.036, 17.866], [8.719, 10.235, 23.876], [10.469, 5.308, 22.067], [6.898, 2.774, 19.752], [10.468, 9.088, 23.455], [3.298, 7.998, 19.736], [3.516, 6.716, 18.244], [5.218, 2.538, 23.814], [10.461, 2.584, 21.861], [10.246, 2.19, 16.089], [5.219, 4.978, 23.878], [10.467, 7.778, 19.771], [10.46, 7.835, 21.873], [8.716, 7.792, 23.834], [1.462, 9.153, 19.731], [6.967, 2.582, 21.86], [7.046, 1.567, 18.108], [8.718, 1.172, 22.345], [10.38, 2.814, 19.714], [5.221, 6.42, 22.356], [6.97, 3.831, 23.448], [9.041, 6.272, 16.354], [0.037, 4.236, 18.132], [6.628, 4.122, 17.848], [7.165, 7.894, 19.737], [3.469, 9.087, 23.451], [6.97, 5.307, 22.064], [1.72, 10.234, 23.873], [8.409, 0.085, 18.488], [5.217, 10.234, 23.874], [1.716, 7.792, 23.826], [8.72, 4.98, 23.88], [3.54, 2.85, 19.765], [1.903, 0.241, 18.545], [6.969, 9.086, 23.454], [3.617, 4.22, 18.216], [1.719, 6.421, 22.356], [6.969, 0.054, 22.06], [3.466, 7.832, 21.871], [8.945, 9.123, 19.777], [9.47, 4.868, 13.114], [5.953, 7.922, 11.758], [9.5, 1.08, 14.811], [7.286, 9.458, 14.378], [9.113, 9.934, 13.28], [1.95, 2.366, 15.63], [2.939, 5.421, 12.121], [5.621, 0.206, 13.858], [5.144, 0.433, 17.647], [6.759, 3.154, 15.933], [1.383, 0.139, 16.571], [0.63, 7.107, 15.825], [4.02, 9.106, 13.139], [2.694, 4.291, 13.888], [3.626, 9.566, 18.56], [1.843, 5.281, 18.409], [6.172, 1.365, 15.644], [6.488, 6.76, 15.026], [10.26, 1.372, 18.145], [3.94, 0.324, 15.661], [5.3, 4.14, 20.073]]}, "structure_after_r2SCAN": {"cell_angstrom": [10.5, 10.5, 29.0], "elements": "O Si Si Si O O O Si O O O Si Si O Si O Si Si Si O Si O O Si O O O Si Si O O O O O Si O O Si O O Si O O O O Si O O Si O O O O Si O Si O O O Si Si O O Si O O O O O O O O O O O O O O O Hf O O O Hf O O O Hf O O Hf O Hf O O O O Hf O O O Hf O O Hf O O Hf Hf Hf O O O Hf O Hf O O O O O Hf Hf Hf Hf O O O Hf Hf O O Hf O O O Hf Hf Hf O Hf O O O Gd O O O Gd O Gd Gd Gd Zr O Gd O O O Zr O O O O O", "tags": "001111000001101110010001101001100011101001111100110101001111100011011110122121111112121212212111211222211221211221212212121221111222122211212221111111111111111111111", "positions_angstrom": [[3.377, 3.662, 5.797], [4.443, 4.417, 6.781], [7.179, 6.63, 8.956], [2.506, 0.667, 15.424], [5.431, 4.537, 15.491], [9.747, 8.48, 11.463], [4.053, 10.207, 8.246], [3.452, 9.07, 7.243], [10.32, 10.194, 5.611], [0.429, 7.787, 6.894], [9.6, 4.135, 7.108], [4.499, 8.474, 11.568], [4.574, 0.403, 9.566], [0.727, 4.237, 5.153], [2.021, 3.944, 15.096], [3.656, 1.713, 9.735], [2.468, 9.086, 13.492], [1.226, 7.245, 8.242], [0.24, 4.218, 8.227], [0.383, 3.998, 14.841], [5.361, 7.169, 6.725], [0.87, 9.965, 8.066], [9.397, 2.346, 5.12], [8.631, 9.128, 10.388], [0.235, 1.448, 10.059], [4.699, 8.564, 6.339], [8.153, 2.316, 10.33], [9.644, 3.925, 5.522], [10.428, 0.563, 8.741], [9.812, 8.145, 14.466], [9.203, 10.098, 9.234], [4.219, 6.012, 6.658], [7.773, 5.666, 7.753], [6.551, 6.678, 5.733], [9.714, 2.639, 10.586], [5.651, 3.273, 10.341], [10.133, 3.91, 9.669], [0.819, 9.331, 6.565], [6.323, 1.649, 12.27], [2.749, 7.837, 8.081], [1.814, 3.294, 6.0], [8.113, 7.814, 9.56], [1.997, 0.096, 13.982], [3.545, 7.287, 11.198], [5.587, 5.597, 12.86], [0.688, 7.722, 11.358], [6.019, 4.172, 6.388], [0.948, 5.666, 8.338], [6.61, 1.995, 10.715], [6.128, 0.842, 9.634], [9.992, 1.498, 7.487], [2.312, 7.961, 14.599], [1.41, 1.772, 5.59], [4.124, 3.278, 9.755], [2.364, 9.515, 6.115], [7.235, 5.285, 6.243], [1.544, 8.868, 12.182], [3.065, 4.052, 10.642], [0.878, 7.709, 9.766], [6.629, 6.425, 11.798], [6.268, 5.408, 14.381], [4.112, 3.984, 8.306], [5.928, 7.349, 8.253], [10.37, 1.303, 5.906], [6.633, 5.84, 10.278], [9.913, 3.007, 12.124], [1.483, 3.366, 7.598], [7.911, 10.007, 11.527], [4.388, 9.837, 10.754], [8.076, 6.296, 12.433], [0.788, 6.291, 12.154], [8.346, 4.826, 5.127], [8.83, 3.465, 16.57], [3.658, 5.342, 21.983], [10.657, 0.091, 21.98], [8.832, 1.42, 20.156], [7.157, 7.87, 21.792], [1.899, 3.876, 19.859], [2.123, 5.086, 16.264], [5.377, 5.501, 18.536], [5.395, 1.551, 20.1], [1.931, 6.617, 20.174], [5.409, 7.004, 20.095], [10.658, 3.868, 23.368], [7.158, 6.603, 18.195], [8.906, 2.575, 23.74], [8.789, 3.912, 19.644], [1.908, 1.205, 22.262], [1.836, 1.42, 20.133], [5.407, 7.827, 23.748], [3.658, 3.867, 23.365], [8.996, 6.615, 20.09], [5.409, 1.204, 22.262], [7.575, 4.361, 14.294], [0.749, 7.009, 17.943], [8.698, 9.34, 16.942], [3.656, 2.616, 21.779], [8.156, 8.026, 15.514], [6.759, 9.585, 18.801], [1.911, 5.015, 23.799], [3.658, 0.089, 21.976], [8.908, 6.46, 22.28], [1.907, 2.574, 23.733], [3.532, 1.61, 18.122], [8.759, 5.09, 17.855], [8.908, 10.271, 23.796], [10.658, 5.344, 21.987], [7.077, 2.795, 19.676], [10.657, 9.124, 23.375], [3.483, 7.995, 19.671], [3.704, 6.721, 18.194], [5.408, 2.573, 23.734], [10.65, 2.62, 21.781], [10.369, 2.314, 16.094], [5.408, 5.014, 23.798], [10.662, 7.785, 19.694], [10.649, 7.871, 21.793], [8.905, 7.828, 23.754], [1.651, 9.142, 19.663], [7.156, 2.618, 21.78], [7.236, 1.601, 18.007], [8.907, 1.208, 22.265], [10.561, 2.838, 19.646], [5.41, 6.456, 22.276], [7.159, 3.867, 23.368], [9.153, 6.302, 16.325], [0.2, 4.258, 18.086], [6.817, 4.14, 17.867], [7.356, 7.926, 19.675], [3.658, 9.123, 23.371], [7.16, 5.343, 21.984], [1.909, 10.27, 23.793], [8.585, 0.11, 18.42], [5.407, 10.27, 23.794], [1.905, 7.828, 23.746], [8.91, 5.016, 23.8], [3.732, 2.853, 19.698], [2.118, 0.235, 18.516], [7.158, 9.122, 23.374], [3.818, 4.221, 18.194], [1.908, 6.457, 22.276], [7.159, 0.09, 21.98], [3.655, 7.868, 21.791], [9.153, 9.118, 19.654], [9.556, 4.863, 13.079], [6.023, 7.95, 11.771], [9.602, 1.181, 14.869], [7.486, 9.512, 14.348], [9.325, 10.031, 13.254], [2.046, 2.309, 15.613], [3.015, 5.427, 12.125], [5.776, 0.19, 13.706], [5.333, 0.405, 17.5], [6.904, 3.182, 15.921], [1.585, 0.024, 16.595], [0.779, 6.982, 15.719], [4.071, 9.131, 13.074], [2.948, 4.177, 13.878], [3.825, 9.576, 18.552], [2.035, 5.277, 18.354], [6.273, 1.42, 15.515], [6.609, 6.843, 15.018], [10.435, 1.425, 18.078], [4.053, 0.311, 15.544], [5.484, 4.156, 20.036]]}, "run_times": ["melt and quench of 2 cells with the learned potential PET-MAD, 64 runs (165 atoms): 2,067 to 12,737 s each on 4 vCPUs (AMD EPYC, Intel Xeon).", "r²SCAN relaxation in VASP, 128 runs (165 atoms): 1,001 to 4,158 s each on 16 vCPUs (AMD EPYC, Intel Xeon).", "HSE06 single point in VASP, 4 runs (165 atoms): 1,374 to 1,859 s each on 16 vCPUs (AMD EPYC, Intel Xeon)."]}